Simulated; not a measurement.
{"formula": "Y5Ni2In4", "space_group": "Pbam", "property": "orbital make-up of the electronic states", "method": {"name": "r²SCAN, with Löwdin's projections of the states", "program": "our DFT code", "known_error": "In our tests on 61 crystals, our DFT code and VASP agreed within 0.05 eV on a centre and 1 point on a share nine times in ten, but another choice of orbitals often changes a share by 10 to 60% of itself, and typically moves a centre by 0.1 eV, or by 0.3 for an early metal's d and 0.7 for a metal's p."}, "notes": ["Our DFT code projects the states on free atoms' orbitals, made orthogonal by Löwdin's method, and our own script averages over energy, so counts and shares are approximate.", "A shell's centre is the mean energy of the middle 80% of its filled states, over all its element's atoms, and its marks are the means around their 10% and 90% points. Its count includes its share of the bonds, so a formally empty shell has one too.", "Energies are from the Fermi level, and states are counted down to −12 eV, or −17 for Y 4d, In 5s and In 5p. A shell may have gaps between its marks, so its centre is a mean and needn't be a level. Weight in a distant band can pull a mark far out, and the centre too.", "Densities of states are of both spins, and are converged to about 5%, except beside narrow peaks and in dips. Those at the Fermi level are averaged over about 0.1 eV, so beside a steep edge they take in its tail.", "The rest of the states lies in shells that aren't named, such as most elements' outer s, or in no orbital, as between the atoms. Most metals' empty p shells aren't projected on, so their neighbours' counts and shares take in part of that weight.", "The d shell of Y is wide enough to take in part of the neighbours' states, so its weight in the filled states and at the Fermi level can be too high.", "These states are calculated without spin–orbit coupling, which would split In 5p."], "structure": {"cell": {"a": 7.958, "b": 17.893, "c": 3.608}, "sites": [["Y", "2a", 0, 0, 0], ["Y", "4g", 0.1151, 0.4129, 0], ["Y", "4g", 0.2428, 0.2216, 0], ["Ni", "4h", 0.0216, 0.3045, 0.5], ["In", "4h", 0.0744, 0.8473, 0.5], ["In", "4h", 0.2076, 0.5705, 0.5]], "relaxed_in": "r²SCAN", "starting_structure": "a calculated one from the Materials Cloud three-dimensional crystals database, as copied in the data set Massive Atomic Diversity"}, "values": {"filled_shells": {"Y 4d": {"electrons_per_atom": 2.1, "centre_eV": -2.0, "lower_mark_eV": -5.2, "upper_mark_eV": -0.4}, "Ni 3d": {"electrons_per_atom": 8.9, "centre_eV": -1.88, "lower_mark_eV": -2.5, "upper_mark_eV": -1.2}, "In 5s": {"electrons_per_atom": 1.1, "centre_eV": -5.87, "lower_mark_eV": -7.4, "upper_mark_eV": -3.0}, "In 5p": {"electrons_per_atom": 2.3, "centre_eV": -2.15, "lower_mark_eV": -5.0, "upper_mark_eV": -0.6}}, "states_at_the_fermi_level_per_eV_per_atom": 0.61, "mean_states_per_eV_per_atom_in_ranges_from_the_fermi_level": {"−1.5 to 0 eV": 0.74, "−0.3 to 0 eV": 0.48, "0 to 0.3 eV": 0.59, "0 to 1.5 eV": 0.63}, "shares_at_the_fermi_level_percent": {"Y 4d": 57, "In 5p": 22, "Ni 3d": 8, "In 5s": 2, "the rest": 11}, "states_at_the_fermi_level_per_eV_per_atom_of_its_element": {"Y 4d": 0.77, "Ni 3d": 0.28, "In 5s": 0.028, "In 5p": 0.36}}, "ground_state": {"method": "r²SCAN", "program": "our DFT code", "energy_above_hull_meV_per_atom": 3, "magnetic_order": "none"}, "notes_on_the_results": {"notes": ["Within 1.5 eV of the Fermi level the density of states, per eV and atom and averaged over about 0.1 eV, is highest (1.18) at −1.30 eV. It stays above half of that from −2.78 to −0.73 eV. Within 1.5 eV of the Fermi level it is lowest (0.44) at −0.20 eV."]}, "run_times": {"this_property": ["Our DFT code, r²SCAN single point with density of states (22 atoms, 150 k-points, 648-point k-mesh for the density of states): 1.7 min on 16 vCPUs (AMD EPYC)."]}}